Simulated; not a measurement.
{"formula": "CoNiPt6", "space_group": "P4/mmm", "property": "optical response and colour of a metal", "method": {"name": "r²SCAN", "program": "dft", "known_error": "In our tests on 21 metals, its reflectance near 633 nm missed the measured one by 4 percentage points in the median, but by 19 to 28 in copper, TiN and AuAl₂, and in an earlier test by 38 in VN."}, "notes": ["The spectrum is that of independent particles, without local fields or spin–orbit coupling. The free electrons' damping isn't calculated, but taken as 0.1 eV. The transitions between bands are smeared by 0.1 eV, and their lifetimes, which would smooth peaks and dips, are left out.", "A reflectance is a flat surface's at normal incidence, and the colour is that of its mirror reflection in daylight. They and ε are means over polarisations. The film is free-standing and has that mean ε, and the sunlight is AM1.5G. The sphere is far smaller than the wavelength, and a value for a range is a mean over photon energy.", "These are the figures of the magnetic order that is given, and can change much with that order. The plasma energy and colour can be far off if the moments are false.", "The lowest plasmon is taken as the first energy at which ε₁ rises through zero with an ε₂ under 2, or under 5 if that zero is sharp.", "The remaining notes are on the crystal's structure and ground state.", "r²SCAN puts the magnetic metals Cr, Fe and Co too low in energy beside many of their compounds, so one that has been made can seem unstable, most of all where that element is among its competing phases.", "r²SCAN can give a metal moments that are too large, or that the real one lacks, and can choose the wrong order."], "structure": {"cell": {"a": 3.858, "c": 7.723}, "sites": [["Co", "1a", 0, 0, 0], ["Ni", "1b", 0, 0, 0.5], ["Pt", "1c", 0.5, 0.5, 0], ["Pt", "1d", 0.5, 0.5, 0.5], ["Pt", "4i", 0, 0.5, 0.2499]], "relaxed_in": "r²SCAN", "starting_structure": "a calculated one from the Alexandria database"}, "values": {"unscreened_plasma_energy_of_free_electrons_eV": 5.98, "least_unscreened_plasma_energy_over_polarisations_eV": 5.78, "polarisation_of_plasmon_and_onset": "none, as they are those of the mean ε", "lowest_plasmon_eV": null, "interband_onset_eV": null, "reflectance_percent": {"450 nm": 71, "550 nm": 71, "633 nm": 71, "650 nm": 71}, "permittivity_at_633_nm": {"ε1": -16, "ε2": 27}, "interband_ε2": {"0.5 eV": 113, "0.75 eV": 83, "1 eV": 61, "1.25 eV": 43, "1.5 eV": 36, "2 eV": 26, "3 eV": 11, "5 eV": 5.1}, "plasmonic_quality_−ε1/ε2_at_633_nm": 0.6, "colour_CIELAB": {"L*": 88, "a*": 0, "b*": 0, "C*": 0}, "sunlight_absorbed_by_an_opaque_piece_percent": 25, "daylight_through_a_10_nm_film_percent": 15, "width_of_hyperbolic_range_eV": 0.0, "absorption_of_a_small_sphere_in_water_um2_per_um3": {"400 to 700 nm": 11, "700 to 1350 nm": 2.6}, "mean_interband_ε2_from_800_to_2500_nm": 64}, "ground_state": {"method": "r²SCAN", "program": "dft", "energy_above_hull_meV_per_atom": 7, "magnetic_order": "ferromagnetic"}, "notes_on_the_results": {"notes": ["The free electrons' plasma energy is 5.98 eV (6.1 across c and 5.8 along c). The mean ε₁ first rises through zero at 6.47 eV, but with an ε₂ of 3.8 that is too damped to count as a plasmon. With such a loss a zero counts only if its width is under a fifth of its energy, and this one's width is 6.29 eV. The mean ε has no plasmon up to 24 eV.", "The mean ε₂ of the transitions between bands is already over 1 at 0.3 eV, the lowest energy that is looked at, so no onset is given.", "The absorption of a small sphere of it in water has no strong, clear peak between 0.5 and 5 eV, but rises to 106 μm² per μm³ by 5 eV. The sphere's plasmon needs ε₁ near −3.5 and a small ε₂."]}, "run_times": {"this_property": ["r²SCAN single point with independent-particle optics (8 atoms, 1,024 k-points, 152 bands, k·p interpolation between the k-points, spin-polarised): 5.3 min on 4 vCPUs (AMD EPYC)."]}}